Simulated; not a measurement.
{"formula": "RhBO3", "space_group": "R-3c", "property": "Seebeck coefficient against doping and temperature", "of": {"carriers": "holes"}, "method": {"name": "Boltzmann equation at a constant relaxation time, on r²SCAN's bands with spin–orbit coupling", "program": "The DFT code and BoltzTraP2 26.3.1"}, "notes": ["BoltzTraP2 interpolated the bands from 187 k-points that symmetry leaves distinct, and misses further points near the edges by about 1 meV.", "Each mass is that of one parabolic band with as many holes and the same conductivity or Seebeck coefficient. Those are of the holes alone, and count the undoped crystal's own among them.", "The values without an axis are for grains of all orientations side by side.", "While one sign of carrier conducts, the coefficient depends on how the relaxation time changes with energy, and not on its length. The second set of values has scattering in proportion to the density of states, which in doped crystals missed measurements by more, nearly always falling short, and sometimes had the wrong sign.", "Doping only moves the Fermi level in the static crystal's bands, which is crude at 10²¹ per cm³. Phonon drag and polarons are left out, and whether the crystal can be so doped or so heated isn't calculated.", "The remaining notes are on the crystal's structure and ground state.", "In our tests on compounds of Rh, Ir, Pd, Pt or Au with oxygen or a halogen, the gap in r²SCAN was typically 30 to 50% narrower than HSE06's, which may itself be too wide."], "caution": "Some of these results are doubtful; see the notes after them.", "structure": {"cell": {"a": 4.651, "c": 14.433}, "sites": [["Rh", "6b", 0, 0, 0], ["B", "6a", 0, 0, 0.25], ["O", "18e", 0.295, 0, 0.25]], "relaxed_in": "r²SCAN", "starting_structure": "a calculated one from the Materials Cloud three-dimensional crystals database, as copied in the data set Massive Atomic Diversity"}, "values": {"net_doping_per_cm3": [1e+18, 1e+19, 1e+20, 1e+21], "seebeck_coefficient_microvolt_per_K": {"300 K": [824, 625, 427, 229], "600 K": [876, 678, 479, 281], "900 K": [824, 704, 507, 308]}, "seebeck_coefficient_with_scattering_by_density_of_states_microvolt_per_K": {"300 K": [806, 608, 410, 222], "600 K": [872, 674, 476, 278], "900 K": [735, 708, 512, 314]}, "seebeck_coefficient_by_axis_microvolt_per_K": {"a": {"300 K": [832, 633, 435, 236], "600 K": [878, 680, 481, 282], "900 K": [817, 702, 504, 305]}, "c": {"300 K": [812, 614, 416, 218], "600 K": [872, 674, 476, 278], "900 K": [836, 708, 510, 312]}}, "conductivity_over_relaxation_time_1e18_per_ohm_m_s": {"300 K": [0.0061, 0.061, 0.61, 5.9], "600 K": [0.0052, 0.052, 0.52, 5.1], "900 K": [0.0048, 0.046, 0.46, 4.5]}, "conductivity_over_relaxation_time_by_axis_1e18_per_ohm_m_s": {"a": {"300 K": [0.0055, 0.055, 0.55, 5.4], "600 K": [0.0049, 0.049, 0.48, 4.8], "900 K": [0.0045, 0.043, 0.43, 4.2]}, "c": {"300 K": [0.0074, 0.074, 0.73, 7.0], "600 K": [0.0058, 0.058, 0.58, 5.7], "900 K": [0.0054, 0.052, 0.52, 5.1]}}, "undoped_seebeck_coefficient_microvolt_per_K": {"900 K": -418}, "undoped_seebeck_coefficient_with_scattering_by_density_of_states_microvolt_per_K": {"900 K": -674}, "undoped_seebeck_coefficient_by_axis_microvolt_per_K": {"a": {"900 K": -445}, "c": {"900 K": -366}}, "undoped_conductivity_over_relaxation_time_1e18_per_ohm_m_s": {"900 K": 0.002}, "undoped_conductivity_over_relaxation_time_by_axis_1e18_per_ohm_m_s": {"a": {"900 K": 0.002}, "c": {"900 K": 0.0021}}, "undoped_carriers_of_each_sign_per_cm3": {"900 K": 1.3e+17}, "fermi_level_below_the_valence_band_top_eV": {"300 K": [-0.19, -0.13, -0.07, -0.01], "600 K": [-0.43, -0.31, -0.19, -0.06], "900 K": [-0.68, -0.5, -0.32, -0.14]}, "conductivity_mass_in_electron_masses": {"300 K": [4.6, 4.6, 4.6, 4.8], "600 K": [5.4, 5.4, 5.4, 5.5], "900 K": [6.1, 6.1, 6.1, 6.2]}, "seebeck_mass_in_electron_masses": {"300 K": [13, 13, 13, 12], "600 K": [9.7, 9.7, 9.7, 9.4], "900 K": [8.0, 8.0, 8.0, 7.8]}, "highest_power_factor_over_relaxation_time_1e10_W_per_m_K2_s": {"300 K": 31, "600 K": 40, "900 K": 43}, "doping_at_that_power_factor_per_cm3": {"300 K": 1e+21, "600 K": 1e+21, "900 K": 1e+21}, "seebeck_coefficient_at_that_power_factor_microvolt_per_K": {"300 K": 229, "600 K": 281, "900 K": 308}, "gap_of_these_bands_eV": 1.58}, "ground_state": {"method": "r²SCAN", "program": "dft", "energy_above_hull_meV_per_atom": 0, "magnetic_order": "none"}, "notes_on_the_results": {"notes": ["The undoped crystal's own electrons and holes change the coefficient by 10 μV/K or more up to 10¹⁸ per cm³ at 900 K, and the second set's often at heavier doping and lower temperature too. Those values hang on the gap, and on giving electrons and holes the same relaxation time. r²SCAN usually makes a gap too narrow. HSE06 gives these bands a gap of 3.13 eV.", "The bands have a gap of 1.58 eV, against a gap of 1.58 eV without spin–orbit coupling.", "Within 0.3 eV of their top, the valence bands have maxima at a point near k = (0.35, 0.35, 0) (6 valleys) and at the zone-boundary point k = (0, 0.5, 1) (3 valleys, 0.17 eV lower). Here k is in the reciprocal axes of the conventional cell. Valleys with a barrier of under 15 meV between them count as one.", "The undoped values hang on the gap, and the coefficient above all on the assumption that electrons and holes have the same relaxation time. At 900 K the coefficient can be tens of μV/K off, since the sums count no state over 18 kT from the Fermi level. At 300 and 600 K the gap is too wide for the sums to give them.", "The highest power factor is sought among the dopings of 10¹⁷ to 10²¹ per cm³ that give the coefficient the carriers' own sign, and leave the Fermi level within 0.5 eV of the gap. At 300, 600 and 900 K it is still rising at one of those limits."], "on_the_method": {"known_error": "In our only tests with gaps over 1 eV in r²SCAN, on three oxides and TiCoSb, whose gaps reach 2.2 eV, it fell short of all 14 measured coefficients, typically by a third."}}, "run_times": {"this_property": ["r²SCAN+SOC single point with band energies, 2 runs (10 atoms, 100 k-points): 7 s (bands at 55 k-points) and 14 s (bands at 168 k-points) on 16 vCPUs (AMD EPYC).", "BoltzTraP2, band interpolation and Boltzmann transport (10 atoms, 10 bands, 187 irreducible k-points): 6 s on 4 vCPUs (AMD EPYC).", "BoltzTraP2, band interpolation and search for valleys (10 atoms, 10 bands, 187 irreducible k-points): 3 s on 4 vCPUs (AMD EPYC).", "Together these used 6.2 vCPU-minutes."]}}